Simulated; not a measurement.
{"formula": "Tl3NpCl6", "space_group": "P2_1/c", "property": "magnetic ordering temperature, exchange couplings and magnons", "method": {"name": "r²SCAN+U (U = 1 eV on Np) fit to collinear orders' energies, with a classical Monte Carlo", "program": "The DFT code and UppASD 6.0.2", "known_error": "Our tests had too few crystals with such spins to give its error."}, "notes": ["These values belong to the calculated collinear order, which may well not be the real one, and another order would have others.", "The couplings are from the energies of collinear orders, with the relaxed crystal held. 13 runs were made, in cells of up to 40 atoms. The k-meshes have 8 to 18 points.", "The remaining notes are on the crystal's structure and ground state.", "The ground state's moments on neptunium are the spins alone, without the orbital moments that spin–orbit coupling brings. The real moments on neptunium, and their order, may be quite different, or they may vanish.", "With spin–orbit coupling a gap in r²SCAN+U is usually too narrow, so it needn't be nearer the real one than the gap without.", "r²SCAN+U can choose the wrong magnetic order, or give one to a crystal that really has none."], "caution": "Some of these results are doubtful; see the notes after them.", "structure": {"cell": {"a": 7.413, "b": 8.326, "c": 12.537, "beta": 120.66}, "sites": [["Tl", "2a", 0, 0, 0], ["Tl", "4e", 0.1996, 0.0801, 0.7358], ["Np", "2d", 0.5, 0, 0.5], ["Cl", "4e", 0.1435, 0.1629, 0.4536], ["Cl", "4e", 0.2565, 0.7262, 0.4151], ["Cl", "4e", 0.4071, 0.0679, 0.2623]], "relaxed_in": "r²SCAN+U (U = 1 eV on Np)", "starting_structure": "a calculated one from the Alexandria database"}, "values": {"curie_temperature_K": null}, "ground_state": {"method": "r²SCAN+U", "program": "dft", "energy_above_hull_meV_per_atom": 33, "magnetic_order": "ferromagnetic", "kind_of_order_is_decided_in_this_method": false}, "notes_on_the_results": {"notes": ["The fit is too poor for any of the figures below to be given as a value. Such a misfit comes from couplings of more than two spins, from orbitals that are filled differently in different orders, or from longer couplings than could be fitted.", "They are fitted to E = −Σ J e·e over pairs of unit vectors, so a positive J favours parallel spins. There are 4 couplings, out to 8.3 Å, which take in those of longer bonds. Of the couplings, 3 are too small to tell from none, and taken as none. The fit misses the energies by 0.01 meV per spin, where those energies span 0.05 meV per spin. The spins are Np 4.0 μB, by the orders' net moments. Spin–orbit coupling is left out, and the functional describes the f moments of Np badly, so what follows may be far from the truth.", "No coupling reaches 0.01 meV, so its spins are as good as free, and there are no values.", "The remaining notes are on the crystal's structure and ground state.", "The magnetic order is undecided, since the lowest states are too close to rank with confidence. The spins lie 7.4 Å or more apart and hardly couple, so they would be paramagnetic at all but the lowest temperatures."]}, "run_times": {"this_property": ["r²SCAN+U single point, 12 runs (spin-polarised): from 32 s (20 atoms, 18 k-points) to 1.9 min (40 atoms, 8 k-points) on 16 vCPUs, summing to 13 min.", "r²SCAN+U single point (20 atoms, 18 k-points, spin-polarised): 2.0 min on 4 vCPUs (Intel Xeon).", "Together these used 3.6 vCPU-hours."]}}